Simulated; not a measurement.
{"formula": "Cs4SnBr6", "space_group": "R-3c", "property": "Mössbauer parameters", "of": {"nucleus": "119Sn"}, "method": {"name": "r²SCAN+rVV10", "program": "dft", "known_error": "In our tests its isomer shifts missed 27 measured ones by 0.12 mm/s on average, and its splittings were typically a quarter off, and too large for tin(II)."}, "notes": ["The parameters are for atoms at rest. Velocities are for the γ ray of 23.87 keV. The splitting has the sign of eQVzz, for the excited level's tabulated quadrupole moment Q of −132 mb (Stone, IAEA, INDC(NDS)-0833, 2021).", "The isomer shift is against CaSnO₃ or SnO₂, from the density at the nucleus by a straight line that is fitted to the measured shifts of 27 sites. How well it ranks similar crystals hasn't been tested.", "Spin–orbit coupling is left out, which can move the gradients at and beside Sn. In our tests it moved some heavy elements' by next to nothing, and Bi's in Bi₂Se₃ by over half.", "The remaining notes are on the crystal's structure and ground state.", "The gap of a halide in r²SCAN+rVV10 is typically 25 to 35% too narrow, by our tests."], "structure": {"cell": {"a": 13.548, "c": 17.217}, "sites": [["Cs", "6a", 0, 0, 0.25], ["Cs", "18e", 0.3761, 0, 0.25], ["Sn", "6b", 0, 0, 0], ["Br", "36f", 0.0288, 0.193, 0.3992]], "relaxed_in": "r²SCAN+rVV10", "starting_structure": "a calculated one from the Materials Cloud three-dimensional crystals database, as copied in the data set Massive Atomic Diversity"}, "values": {"sites": {"Sn": {"isomer_shift_mm_per_s": 4.21, "quadrupole_splitting_mm_per_s": 0.04, "Vzz_1e21_V_per_m2": -0.46, "asymmetry": 0, "Vzz_axis": "along c"}}}, "ground_state": {"method": "r²SCAN+rVV10", "program": "dft", "energy_above_hull_meV_per_atom": 0, "magnetic_order": "none"}, "notes_on_the_results": {"notes": ["By Löwdin's projections, Sn's valence shell holds 1.93 s and 1.45 p electrons, of which the p orbital along the axis of Vzz holds 0.48 electrons, and the two across it 0.48 each on average. These counts move charge from anions to cations, so they compare only between sites with like neighbours, and to about 0.03 electron. In our tests an imbalance of under 0.2 electron followed the gradient poorly. In a few test crystals an s electron was worth about +3.6 mm/s of shift, and a p electron −0.4."]}, "run_times": {"this_property": ["r²SCAN+rVV10 single point with electric field gradients (22 atoms, 54 k-points): 12 s on 16 vCPUs (AMD EPYC).", "r²SCAN+rVV10 single point (22 atoms, 54 k-points): 18 s on 16 vCPUs (AMD EPYC).", "Together these used 8.0 vCPU-minutes."]}}